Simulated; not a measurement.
{"formula": "Ba3Ir2Ga3", "space_group": "Cmcm", "property": "Mössbauer parameters", "of": {"nucleus": "193Ir"}, "method": {"name": "r²SCAN", "program": "dft", "known_error": "These runs use's own PAW data, which differ from the ground state's."}, "notes": ["Spin–orbit coupling is left out, which can move the gradients at and beside Ir. In our tests it moved some heavy elements' by next to nothing, and Bi's in Bi₂Se₃ by over half."], "values": {"sites": {"Ir": {"isomer_shift_mm_per_s": 1.09, "quadrupole_splitting_mm_per_s": -1.88, "Vzz_1e21_V_per_m2": -11.6, "asymmetry": 0.53, "Vzz_axis": "at 60° to its shortest bond (to Ga)"}}}, "structure": {"cell": {"a": 4.339, "b": 12.692, "c": 15.706}, "sites": [["Ba", "4c", 0, 0.1351, 0.25], ["Ba", "8f", 0, 0.4364, 0.1039], ["Ir", "8f", 0, 0.2699, 0.6091], ["Ga", "4c", 0, 0.8284, 0.25], ["Ga", "8f", 0, 0.1795, 0.0379]], "relaxed_in": "r²SCAN", "starting_structure": "a calculated one from the Alexandria database"}, "ground_state": {"method": "r²SCAN", "program": "dft", "energy_above_hull_meV_per_atom": 39, "magnetic_order": "none"}, "notes_on_the_results": {"notes": ["The parameters are for atoms at rest. Velocities are for the γ ray of 73 keV. The splitting has the sign of eQVzz, for the ground level's tabulated quadrupole moment Q of +751 mb (Stone, IAEA, INDC(NDS)-0833, 2021).", "By Löwdin's projections in the DFT code, Ir's d orbitals hold 8.17 electrons, and dxy + dx²−y² − (dxz + dyz)/2 − dz² is +0.08, with z along the axis of Vzz. These counts move charge from anions to cations, so they compare only between sites with like neighbours, and to about 0.03 electron. A positive imbalance makes Vzz more positive, but uneven p orbitals, which aren't counted, often outweigh it.", "The isomer shift is against Ir metal, from the density at the nucleus by a straight line that is fitted to the measured shifts of 7 sites. So few sites make the known error itself unsure, and five of them are complex ions, which we calculated in salts of our own choice."]}, "run_times": {"this_property": ["r²SCAN single point with electric field gradients (16 atoms, 450 k-points): 81 s on 4 vCPUs (Intel Xeon).", "r²SCAN single point with electric field gradients on a coarser k-mesh as a check (16 atoms, 192 k-points): 36 s on 4 vCPUs (Intel Xeon).", "r²SCAN single point (16 atoms, 192 k-points): 28 s on 16 vCPUs (AMD EPYC).", "Together these used 15 vCPU-minutes."]}}